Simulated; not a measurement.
{"formula": "Mg14VGa", "space_group": "Amm2", "property": "altermagnetism and spin splitting", "method": {"name": "r²SCAN", "program": "dft", "known_error": "Its classing of a given order agreed with a second analysis for all 137 antiferromagnets in our tests, so it is as sure as the calculated order and structure."}, "notes": ["The remaining notes are on the crystal's structure and ground state.", "r²SCAN can give a metal moments that are too large, or that the real one lacks, and can choose the wrong order."], "values": {"is_altermagnet": false, "largest_spin_moment_within_a_sphere_μB": 2.97}, "structure": {"cell": {"a": 10.102, "b": 6.221, "c": 10.878}, "sites": [["Mg", "2a", 0, 0, 0.0006], ["Mg", "2a", 0, 0, 0.5], ["Mg", "4c", 0.2531, 0, 0.1657], ["Mg", "4c", 0.2517, 0, 0.6646], ["Mg", "4d", 0, 0.2505, 0.7522], ["Mg", "4e", 0.5, 0.248, 0.7469], ["Mg", "8f", 0.2611, 0.2491, 0.4188], ["V", "2b", 0.5, 0, 0.5008], ["Ga", "2b", 0.5, 0, 0.0014]], "relaxed_in": "r²SCAN", "starting_structure": "a calculated one from the Alexandria database"}, "ground_state": {"method": "r²SCAN", "program": "dft", "energy_above_hull_meV_per_atom": 67, "magnetic_order": "antiferromagnetic"}, "notes_on_the_results": {"notes": ["In the calculated order, spins are opposed in all of the V–V pairs at 6.22 Å and in half at 6.27 Å. The real crystal's pattern can be another.", "It isn't an altermagnet, since a translation takes one spin's atoms to the other's, which makes the two spins' bands the same at every k-point. None of the orders that were searched is one."]}}